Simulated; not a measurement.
{"formula": "V5Zn", "space_group": "Cmmm", "property": "magnetic moments under pressure", "method": {"name": "r²SCAN, from cells of slightly less and more volume with the shape and atoms relaxed, at 0 K", "program": "dft", "known_error": "In our tests of r²SCAN on three strongly magnetic metals, the net moment's fall with pressure was within 12% of the measured one in two of them, but three times too small in YFe₂, and in 29 crystals whose d ln m/d ln V was 1 or more, another meta-GGA found no magnetic order in half, and typically differed by a factor of two in the rest."}, "notes": ["r²SCAN can give V, Cr or Mn moments that are too large, or that the real metal lacks, and may then make it far too soft. In one test, on ten metals in which a third or more of the atoms were of those elements and had at least 1 μB, three bulk moduli were 24 to 43% below the measured ones, and the rest within 18%.", "The remaining notes are on the crystal's structure and ground state.", "r²SCAN's large moments on V made several metals' volumes over 5% too large in our tests."], "caution": "The crystal's structure or ground state is in some doubt; see the notes after the results.", "structure": {"cell": {"a": 4.284, "b": 12.432, "c": 3.088}, "sites": [["V", "2a", 0, 0, 0], ["V", "4i", 0, 0.3249, 0], ["V", "4j", 0, 0.1629, 0.5], ["Zn", "2c", 0.5, 0, 0.5]], "relaxed_in": "r²SCAN", "starting_structure": "a calculated one from the Alexandria database"}, "values": {"log_moment_slope_with_log_volume": 3.66, "hydrostatic_bulk_modulus_GPa": 131}, "ground_state": {"method": "r²SCAN", "program": "dft", "energy_above_hull_meV_per_atom": 10, "magnetic_order": "antiferromagnetic"}, "notes_on_the_results": {"notes": ["With 2% less and more volume (steps of 0.02 in ln V), and the shape and atoms relaxed, in the same magnetic order, the pressure changes by +2.70 and −2.54 GPa, which is a bulk modulus of 131 GPa. Each 1% of volume changes a by 0.36%, b by 0.40% and c by 0.23%.", "The integral of the spin density's size, which is 0.94 μB per atom, changes by −7.75% when squeezed and by +6.89% when stretched, so d ln m/d ln V is 3.66.", "The remaining notes are on the crystal's structure and ground state.", "Only some starts reach its moments, and DFT often gives such a metal moments that the real one lacks, so this one's may not be real."]}, "run_times": {"this_property": ["r²SCAN relaxation in a fixed cell, 8 runs (12 atoms, 540 k-points, spin-polarised): from 22 s (1 step) to 60 s (4 steps) on 16 vCPUs (AMD EPYC), summing to 5.5 min."]}}